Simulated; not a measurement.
{"formula": "HfTeS4", "space_group": "P2/m", "property": "band gap", "method": {"name": "HSE06, without phonons or spin–orbit coupling, but for the values that name the coupling", "program": "dft", "known_error": "In our tests on 150 semiconductors to which it gave 1 to 4 eV, HSE06 missed the measured gap by 0.3 eV on average, and was up to about 1 eV too narrow in ionic ones."}, "notes": ["The change that spin–orbit coupling makes to the gap is from HSE06 made self-consistent with it.", "In our tests on 16 gaps under 4 eV, HSE06 with the coupling was 0.2 eV narrower than measured on average, and it can be 1 eV narrower in an ionic crystal.", "Coordinates of k are in the reciprocal axes of the conventional cell."], "values": {"band_gap_eV": 1.57, "gap_type": "indirect", "valence_top_at": "zone-boundary point k = (0, 0.5, 0.5)", "conduction_bottom_at": "zone-boundary point k = (0.5, 0, 0)", "least_direct_gap_eV": 1.61, "least_direct_gap_at": "zone-boundary point k = (0.5, 0, 0)", "band_gap_with_spin_orbit_eV": 1.47, "least_direct_gap_with_spin_orbit_eV": 1.51}, "structure": {"cell": {"a": 6.539, "b": 3.701, "c": 5.867, "beta": 90.68}, "sites": [["Hf", "1a", 0, 0, 0], ["Te", "1e", 0.5, 0.5, 0], ["S", "2m", 0.3213, 0, 0.2512], ["S", "2n", 0.1575, 0.5, 0.7565]], "relaxed_in": "r²SCAN+rVV10", "starting_structure": "a calculated one from the Alexandria database"}, "ground_state": {"method": "r²SCAN+rVV10", "program": "dft", "energy_above_hull_meV_per_atom": 72, "band_gap_eV": 1.25, "band_gap_with_spin_orbit_eV": 1.16, "magnetic_order": "none"}, "run_times": {"this_property": ["HSE06 single point with band energies, 2 runs (6 atoms): 8 s (45 k-points, bands at 2 k-points) and 22 s (96 k-points, bands at 6 k-points) on 16 vCPUs (AMD EPYC).", "HSE06+SOC single point with band energies (6 atoms, 45 k-points, bands at 2 k-points): 49 s on 16 vCPUs (AMD EPYC).", "Together these used 21 vCPU-minutes."]}}